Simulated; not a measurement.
{"material": "amorphous Ga₂₁Te₇₉", "nominal_atomic_percent": {"Ga": 21.0, "Te": 79.0}, "how_its_cells_were_made": "A learned potential (a NEP) cooled 6 melts of about 100 atoms (starting temperature 1200 K) at 0.7 K/ps, under 0.3 GPa, and another, PET-MAD, annealed them. VASP, in r²SCAN+rVV10 without spin, then relaxed each glass's atoms and volume at 0 K. The melts were cooled under a load, which was chosen to bring six trial glasses near their measured densities. So fast a quench leaves more disorder than a real glass has, and the composition may really crystallise or unmix.", "cells": 6, "density": {"method": "The volume that VASP's r²SCAN+rVV10 gave after the learned potential's quench.", "known_error": "It was about 4% under the measured density in 32 chalcogenide glasses and films.", "g_per_cm3": 5.51}, "thermal_conductivity": {"method": "Calculated by the harmonic theory of Allen and Feldman, in r²SCAN+rVV10 without spin, by our plane-wave PAW DFT code. That relaxed each cell's atoms again at its volume, to 0.003 eV/Å, and found its force constants by perturbation theory, at 420 eV and Γ. They were interpolated to 4×4×4 wavevectors. The long-ranged forces of the Born charges are left out in every cell, where the filled and empty levels at that k-point, which may be a defect's, lie within 0.5 eV, and the levels there are smeared by 0.05 eV. A mode's diffusivity sums its couplings to the others by the heat flux, and we gave that sum's delta function a Gaussian's standard deviation of 0.27 to 0.29 meV, which is four spacings of the lower half of the modes. The modes have Bose–Einstein statistics, and the structure is frozen at every temperature. Anharmonicity, the long free paths of sound waves, any electrons' heat and a film's interfaces are left out.", "known_error": "It usually reads low, and it failed its check on changes. For about 35 chalcogenide glasses and films at room temperature, it gave a median of about 0.75 of the measured value, and 0.6 to 1.15 for eight in ten. Most bulk selenides read about 0.7, as did Ge₂Sb₂Te₅, the best-measured film, while one laboratory's films and two Te-rich glasses mostly read high. It followed the changes among bulk Ge–Ga–Se glasses, but among like tellurides it did worse than assuming none. Other temperatures are unchecked, and many such glasses soften or crystallise below 600 K.", "numerical_tests": "In tests on about ten chalcogenide cells, another k-point moved the value at 300 K by up to 4%, and the recommended 500 eV by about 1% at most. Leaving out the Born charges' forces lowered it by 2 to 6%. VASP's force constants, with our own sum, gave 7% more in one cell. Twice the atoms moved GeSe₂'s by −1 ± 3%.", "cautions": ["Some of these results are doubtful; see the notes after them."], "at_300_k_w_per_m_k": 0.125, "its_standard_error_over_the_cells": 0.003, "by_cell_at_300_k_w_per_m_k": {"1": 0.118, "2": 0.127, "3": 0.126, "4": 0.118, "5": 0.136, "6": 0.123}, "thermal_diffusivity_at_300_k_mm2_per_s": 0.108, "by_temperature_w_per_m_k": {"100 K": 0.118, "150 K": 0.122, "200 K": 0.123, "250 K": 0.124, "300 K": 0.125, "400 K": 0.125, "500 K": 0.125, "600 K": 0.125}, "notes_on_the_results": {"cautions": ["In cells 2 and 5, some interpolated modes away from Γ are imaginary, and are left out.", "Cell 6: It had an imaginary mode of 8.4 cm⁻¹ at Γ, and was pushed along that and relaxed again."]}}, "minimum_thermal_conductivity": {"method": "Cahill and Pohl's formula, for comparison, with the speeds of sound from Voigt's averages of VASP's r²SCAN+rVV10 elastic constants. For those a learned potential proposed how the ions follow a strain.", "known_error": "It reads high. For about 35 chalcogenides, the value at 300 K was a median 1.3 times the measured one, and 1.1 to 2.1 for eight in ten. Such cells' Young's moduli average about 14% under the measured ones, so the speeds are probably a little low.", "longitudinal_and_transverse_speeds_km_per_s": [2.27, 1.25], "at_300_k_w_per_m_k": 0.25, "at_high_temperature_w_per_m_k": 0.25}, "thermodynamics": {"method": "Our harmonic sums over the same r²SCAN+rVV10 modes of our DFT code, at constant volume.", "known_error": "They weren't checked against measurements. They leave out anharmonicity, expansion, the glass transition and the configurational entropy.", "heat_capacity_j_per_g_k": {"100 K": 0.174, "150 K": 0.194, "200 K": 0.203, "250 K": 0.208, "300 K": 0.21, "400 K": 0.213, "500 K": 0.214, "600 K": 0.214}, "vibrational_entropy_at_300_k_j_per_k_and_mole_of_atoms": 47.8, "zero_point_energy_mev_per_atom": 19.4}, "vibrations": {"method": "Our sums over the same harmonic r²SCAN+rVV10 modes and Allen–Feldman diffusivities of our DFT code, with the cells pooled. A participation ratio is 1 where all atoms share a mode's energy equally.", "known_error": "They weren't checked against measurements. In four cells of various glasses, VASP's wavenumbers agreed within about 5 cm⁻¹ (root mean square). So small a cell describes the lowest band poorly, and overstates a localised mode's participation ratio.", "columns": ["per cent of the modes", "their mean diffusivity in mm²/s", "per cent of the conductivity at 300 K", "their mean participation ratio at Γ"], "by_wavenumber_per_cm": {"0 to 20": [3.1, 0.49, 14.5, 0.36], "20 to 40": [11.6, 0.258, 28.5, 0.44], "40 to 60": [15.4, 0.172, 25.2, 0.46], "60 to 80": [16.3, 0.121, 18.6, 0.46], "80 to 100": [9.9, 0.069, 6.5, 0.31], "100 to 120": [5.6, 0.029, 1.5, 0.15], "120 to 140": [8.4, 0.03, 2.3, 0.18], "140 to 160": [5.8, 0.014, 0.8, 0.1], "160 to 180": [7.2, 0.012, 0.8, 0.09], "180 to 200": [6.5, 0.009, 0.5, 0.08], "200 to 220": [6.2, 0.01, 0.5, 0.07], "220 to 240": [3.3, 0.006, 0.2, 0.05], "240 to 260": [0.7, 0.002, 0.0, 0.03]}}, "run_times": ["r²SCAN+rVV10 relaxation, perturbation theory and Allen–Feldman sums in our DFT code, 6 runs (97 to 104 atoms): 4,293 to 5,809 s each on 16 vCPUs (AMD EPYC)."]}